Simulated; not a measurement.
{"film": "amorphous InGaZnO₄ of low density (4.75 g/cm³)", "defect": "one H in an oxygen vacancy", "method": "Plane-wave PAW DFT in VASP 6.6.1, with the potentials In_d, Ga_d_GW, Zn, O and H, at 450 eV, in a periodic amorphous cell of about 72 metal atoms, made self-consistent at the one k-point (¼, ¼, ¼). Each run begins with a rough one in PBEsol, which in a charged cell gives a BRMIX warning, as it starts from neutral atoms. Every run is a single point at a structure that r²SCAN relaxed in our DFT code, in a cell that a learned potential had quenched. A defect's structure is a minimum from a search about one site. It needn't be the lowest there, nor its charge the stable one. The cell has one defect for about 100 O, and a uniform background cancels any charge. Its O are matched to the perfect film's by the least movement, which also names any vacant site, and a distance from the defect is from the nearest of that site and its H. r²SCAN and LAK are meta-GGAs, and HSE06 is a screened hybrid. A hyperfine coupling, as ESR or ENDOR sees it, is between the cell's one unpaired electron and a nucleus, with the atoms at rest, scalar relativity and no spin–orbit coupling. It has an isotropic (Fermi contact) part and a dipolar one, and its principal values include both. The core's polarisation is included for O, and left out for the metals. The nuclear g-factors are 5.586 for ¹H, −0.758 for ¹⁷O, 1.231 for ¹¹⁵In, 1.344 for ⁶⁹Ga and 0.350 for ⁶⁷Zn, from PySCF's table. An atom's spin is that within its own sphere, so the atoms' spins add up to less than one, and H's small sphere holds only about 37% of a neutral H atom's. The spread is the share of the atoms over which the spin lies, by the participation ratio of their spins' sizes. The pattern's standard deviation is that in field of all the ESR lines together, resolved splittings included, from the couplings of all the cell's In, Ga and H, taken as those isotopes, over all directions, at a g of 2 and in a much greater field. It isn't one line's width, and where one nucleus gives most of it, ESR may see separate lines. In, Ga and Zn count as bonded to O within 2.65, 2.35 and 2.5 Å, and to H within 2.45, 2.2 and 2.25, and H to O within 1.3.", "film's_making": "The film is modelled by 8 cubic, periodic and stoichiometric cells of 168 atoms, with no surface and no hydrogen of their own. A learned potential cooled each from a melt, at 10 K/ps from 1,900 to 700 K, in a swollen box that it then released, which left it less dense, with wider voids. r²SCAN relaxed the cells to zero pressure, though a cube keeps a shear stress of about 1 GPa, and aged them: it put a vacancy (neutral, and +2) or a proton at each O, or a hydride beside each metal atom, relaxed, undid that and relaxed again, and kept any form that was over 0.04 eV lower with no O–O or metal–metal bond. A wider search can still find lower ones. A sputtered or ALD film isn't made so, and its structure may differ.", "known_errors": "Such a form is almost never the stable one, and many sites have none. Of about 2,100, 99% lay over the mean of the two neighbouring charges in HSE06, and a neutral H atom by 1.7 to 3.2 eV. In eight small radicals in r²SCAN, each element's largest principal values were on average within 3% of those of PySCF with all electrons. In another, whose spin lies in a p orbital of O, r²SCAN's isotropic part there was 50% too large, and HSE06's 4%. At a Zn with spin in its d shell, the core's term that is left out can exceed the isotropic coupling. In six defects' cells in r²SCAN, four k-points moved the largest isotropic coupling by at most 3%, though in three the gap closed, so a larger cell, which wasn't tried, might not hold the electron so. LAK's and HSE06's values are at r²SCAN's structure, and would differ at their own. No second code has repeated a film.", "lab_check": "Against the largest principal values at ten nuclei, of interstitial Zn in ZnSe, H in CaF₂, muonium in MgO and the radicals ZnH, GaO and InO, HSE06's median miss was 5%, with eight within 30%, which passes our bars of 15% and three quarters. r²SCAN's was 5%, and LAK's 6%. But the only Ga and In among them, in GaO and InO, were 46 and 68% too small in HSE06, 30 and 44% in r²SCAN, and 10 and 12% in LAK. We found no measured coupling of a vacancy, or in a film.", "series": "Hyperfine couplings: single H atoms in oxygen vacancies in amorphous InGaZnO₄ of low density (4.75 g/cm³)", "cell": {"name": "cell 5, site 116", "atoms_with_no_defect": "In24 Ga24 Zn24 O96", "side_Å": 13.77, "film's_density_g/cm³": 4.75}, "charge": "0", "hydrogen_is": "H on metal", "metals_about_the_vacant_site_in_the_perfect_film": "In3", "atoms_within_4_Å_of_the_defect_or_described_below,_by_their_numbers_in_this_cell,_xyz_in_Å": "the vacant site: 1.28 -0.41 -0.16; H 167: 0.00 0.00 0.00; Zn 71: -1.71 0.23 -0.28; In 16: 0.90 -1.16 1.38; In 4: 0.78 1.74 -0.50; In 15: 2.40 -1.10 -1.65; O 127: 1.81 0.88 -2.10; O 115: -1.20 2.06 -0.89; O 111: -0.97 -2.35 0.56; O 152: -0.72 -0.46 2.58; O 150: -1.88 -0.79 -1.92; O 126: 1.18 2.10 1.52; Zn 60: -1.04 -2.45 -1.40; O 104: 0.79 -2.58 -2.24; O 107: 4.21 0.05 -1.03; O 125: 1.51 -3.16 1.27; O 87: -3.10 0.22 1.05; O 105: 3.41 -2.98 -1.07; Zn 56: 1.76 -3.83 -0.71; In 22: -2.41 -1.60 1.99; O 98: 1.73 -0.96 3.41; In 3: 3.57 2.02 -1.77; O 92: 2.22 3.28 -0.65; Zn 67: -2.43 3.11 0.29; O 142: -2.07 2.62 2.13", "about_this_form": ["In r²SCAN this form's highest filled level lies over the conduction edge or within 0.3 eV of it, so in a larger cell the band may take its electrons."], "electrons": "one more than O²⁻, OH⁻, H⁻ and H₂ need", "spin's_spread": {"r²SCAN": 0.054, "LAK": 0.053, "HSE06": 0.047}, "atom_with_the_most_spin_in_its_sphere": {"r²SCAN": "In 16", "LAK": "In 16", "HSE06": "In 16"}, "nuclei,_which_are_any_H_and_the_atoms_with_the_most_spin_or_contact_density": [{"nucleus": "¹H of atom 167", "neighbours_(and_how_many_O_each_metal_has)": "Zn at 1.75 Å (3 O), In at 1.98 Å (4 O), In at 2.02 Å (4 O); nearest O at 2.55 and 2.61 Å", "spin_in_s,_p_and_d": {"r²SCAN": "0.040 0.002 0.000", "LAK": "0.037 0.002 0.000", "HSE06": "0.038 0.002 0.000"}, "isotropic_coupling_MHz": {"r²SCAN": 160, "LAK": 148, "HSE06": 148}, "principal_values_MHz": {"r²SCAN": [155, 156, 170], "LAK": [143, 144, 158], "HSE06": [142, 143, 159]}}, {"nucleus": "¹¹⁵In of atom 16", "neighbours": "O at 2.09, 2.13, 2.20 and 2.36 Å; H at 2.02 Å; nearest metal Ga at 3.01 Å", "from_the_defect_Å": 1.76, "in_the_perfect_film": "O at 2.00, 2.08, 2.10, 2.15 and 2.25 Å; nearest metal Ga at 2.95 Å", "moved_from_there_Å": 0.29, "spin_in_s,_p_and_d": {"r²SCAN": "0.084 0.056 0.007", "LAK": "0.087 0.062 0.005", "HSE06": "0.097 0.057 0.008"}, "isotropic_coupling_MHz": {"r²SCAN": 2624, "LAK": 2547, "HSE06": 2758}, "principal_values_MHz": {"r²SCAN": [2563, 2565, 2745], "LAK": [2480, 2483, 2678], "HSE06": [2692, 2694, 2887]}}, {"nucleus": "¹¹⁵In of atom 15", "neighbours": "O at 2.11, 2.21, 2.23, 2.24 and 2.26 Å; nearest metal Zn at 2.96 Å", "from_the_defect_Å": 1.99, "in_the_perfect_film": "O at 2.07, 2.16, 2.20, 2.27, 2.27 and 2.31 Å; nearest metal Ga at 2.99 Å", "moved_from_there_Å": 0.22, "spin_in_s,_p_and_d": {"r²SCAN": "0.051 0.037 0.011", "LAK": "0.051 0.041 0.010", "HSE06": "0.057 0.039 0.011"}, "isotropic_coupling_MHz": {"r²SCAN": 1575, "LAK": 1464, "HSE06": 1595}, "principal_values_MHz": {"r²SCAN": [1526, 1531, 1666], "LAK": [1411, 1416, 1564], "HSE06": [1544, 1548, 1694]}}, {"nucleus": "¹⁷O of atom 125", "neighbours_(and_how_many_O_each_metal_has)": "Ga at 1.85 Å (4 O), In at 2.09 Å (4 O), Zn at 2.10 Å (4 O), In at 2.28 Å (6 O)", "from_the_defect_Å": 3.11, "in_the_perfect_film": "Ga at 1.86 Å (4 O), In at 2.08 Å (5 O), Zn at 2.12 Å (4 O), In at 2.31 Å (5 O)", "moved_from_there_Å": 0.3, "spin_in_s,_p_and_d": {"r²SCAN": "0.006 0.047 0.000", "LAK": "0.006 0.049 0.000", "HSE06": "0.007 0.045 0.000"}, "isotropic_coupling_MHz": {"r²SCAN": -57.1, "LAK": -58.8, "HSE06": -59.8}, "principal_values_MHz": {"r²SCAN": [-47.9, -48.0, -75.4], "LAK": [-49.8, -49.9, -76.7], "HSE06": [-50.4, -50.6, -78.3]}}, {"nucleus": "⁶⁷Zn of atom 71", "neighbours": "O at 1.93, 1.93 and 2.00 Å; H at 1.75 Å; nearest metal Ga at 2.85 Å", "from_the_defect_Å": 1.75, "in_the_perfect_film": "O at 1.97, 1.98, 2.00 and 2.02 Å; nearest metal Zn at 2.78 Å", "moved_from_there_Å": 0.24, "spin_in_s,_p_and_d": {"r²SCAN": "0.013 0.020 0.008", "LAK": "0.013 0.020 0.008", "HSE06": "0.014 0.020 0.007"}, "isotropic_coupling_MHz": {"r²SCAN": 59.4, "LAK": 55.8, "HSE06": 59.5}, "principal_values_MHz": {"r²SCAN": [54.8, 55.0, 68.3], "LAK": [51.3, 51.5, 64.6], "HSE06": [55.2, 55.3, 67.9]}}, {"nucleus": "¹⁷O of atom 105", "neighbours_(and_how_many_O_each_metal_has)": "Zn at 1.89 Å (4 O), Zn at 1.99 Å (4 O), Zn at 2.01 Å (4 O), In at 2.21 Å (5 O)", "from_the_defect_Å": 3.47, "in_the_perfect_film": "Zn at 1.90 Å (4 O), Zn at 1.99 Å (4 O), Zn at 2.00 Å (4 O), In at 2.27 Å (6 O)", "moved_from_there_Å": 0.15, "spin_in_s,_p_and_d": {"r²SCAN": "0.004 0.032 0.000", "LAK": "0.004 0.034 0.000", "HSE06": "0.004 0.032 0.000"}, "isotropic_coupling_MHz": {"r²SCAN": -37.0, "LAK": -36.3, "HSE06": -36.3}, "principal_values_MHz": {"r²SCAN": [-30.5, -30.6, -50.0], "LAK": [-30.0, -30.1, -48.9], "HSE06": [-29.7, -29.7, -49.3]}}, {"nucleus": "¹¹⁵In of atom 3", "neighbours": "O at 2.07, 2.12, 2.17, 2.20 and 2.22 Å; nearest metal Zn at 2.89 Å", "from_the_defect_Å": 3.71, "in_the_perfect_film": "O at 2.07, 2.08, 2.17, 2.22 and 2.23 Å; nearest metal Zn at 2.89 Å", "moved_from_there_Å": 0.13, "spin_in_s,_p_and_d": {"r²SCAN": "0.001 0.000 0.000", "LAK": "0.001 0.000 0.000", "HSE06": "0.001 0.000 0.000"}, "isotropic_coupling_MHz": {"r²SCAN": 46.4, "LAK": 34.2, "HSE06": 33.4}, "principal_values_MHz": {"r²SCAN": [45.7, 45.9, 47.5], "LAK": [33.5, 33.7, 35.5], "HSE06": [32.8, 33.0, 34.3]}}], "ESR_pattern's_standard_deviation_mT": {"whole": {"r²SCAN": 314.3, "LAK": 301.8, "HSE06": 327.1}, "without_the_nucleus_that_adds_most": {"r²SCAN": 161.9, "LAK": 150.5, "HSE06": 163.9}}, "run_times": ["r²SCAN single point with spin, and hyperfine couplings, in VASP (168 atoms): 2,103 s on 16 vCPUs (Intel Xeon).", "LAK single point with spin, and hyperfine couplings, in VASP (168 atoms): 2,904 s on 16 vCPUs (AMD EPYC).", "HSE06 single point with spin, and hyperfine couplings, in VASP (168 atoms): 4,060 s on 32 vCPUs (AMD EPYC)."]}